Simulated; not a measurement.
{"formula": "BaAu2Ge2", "space_group": "I4/mmm", "property": "Mössbauer parameters", "of": {"nucleus": "197Au"}, "method": {"name": "r²SCAN", "program": "dft", "known_error": "Those of linear gold(I) were 11 to 38% too small, and those of square-planar gold(III) up to 1.9 mm/s off, most of all where the measured one is near zero."}, "notes": ["Spin–orbit coupling is left out, which can move the gradients at and beside Au. In our tests it moved some heavy elements' by next to nothing, and Bi's in Bi₂Se₃ by over half.", "The line was fitted to shifts from −1.47 to +2.45 mm/s, so one outside that range may be further off."], "caution": "The crystal's structure or ground state is in some doubt; see the notes after the results.", "structure": {"cell": {"a": 4.674, "c": 10.665}, "sites": [["Ba", "2a", 0, 0, 0], ["Au", "4e", 0, 0, 0.3641], ["Ge", "4d", 0, 0.5, 0.25]], "relaxed_in": "r²SCAN", "starting_structure": "a calculated one from the Alexandria database"}, "values": {"sites": {"Au": {"isomer_shift_mm_per_s": null, "quadrupole_splitting_mm_per_s": 0.32, "Vzz_1e21_V_per_m2": 3.02, "asymmetry": 0, "Vzz_axis": "along c (towards a neighbouring Au)"}}}, "ground_state": {"method": "r²SCAN", "program": "dft", "energy_above_hull_meV_per_atom": 47, "magnetic_order": "none"}, "notes_on_the_results": {"notes": ["The parameters are for atoms at rest. Velocities are for the γ ray of 77.3 keV. The splitting has the sign of eQVzz, for the ground level's tabulated quadrupole moment Q of +547 mb (Stone, IAEA, INDC(NDS)-0833, 2021).", "At Au the isomer shift comes out as +3.77 mm/s.", "At Au, a coarser mesh of k-points changes the quadrupole splitting by 0.04 mm/s.", "By Löwdin's projections in the DFT code, Au's d orbitals hold 9.56 electrons, and dxy + dx²−y² − (dxz + dyz)/2 − dz² is −0.08, with z along the axis of Vzz. These counts move charge from anions to cations, so they compare only between sites with like neighbours, and to about 0.03 electron. A positive imbalance makes Vzz more positive, but uneven p orbitals, which aren't counted, often outweigh it.", "The isomer shift is against a source in Pt, from the density at the nucleus by a straight line that is fitted to the measured shifts of 12 sites. It misses those by nearly a fifth of their range, so the shift isn't given as a value.", "The remaining notes are on the crystal's structure and ground state.", "Another structure of this formula, one built by analogy with a form of BaAu₂Sn₂, in space group P4/nmm, lies 39 meV per atom below the crystal."]}, "run_times": {"this_property": ["r²SCAN single point with electric field gradients (5 atoms, 3,888 k-points): 44 s on 4 vCPUs (Intel Xeon).", "r²SCAN single point with electric field gradients on a coarser k-mesh as a check (5 atoms, 1,600 k-points): 36 s on 4 vCPUs (Intel Xeon).", "r²SCAN single point (5 atoms, 864 k-points): 23 s on 4 vCPUs (Intel Xeon).", "Together these used 6.9 vCPU-minutes."]}}